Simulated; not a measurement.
{"formula": "Rb3PdH5", "space_group": "P4/mbm", "property": "point defect", "of": {"defect": "K on Rb's site", "site": ["Rb", "4h", 0.1841, 0.6841, 0.5]}, "method": {"name": "r²SCAN supercell at one k-point, searched from several starting structures in PBEsol, corrected for its size, and set against HSE06's band edges", "program": "VASP 6.6.1, with our DFT code for the band edges and the permittivity, and pydefect 0.10.1 for the correction"}, "notes": ["An electron that might trap itself beside it wasn't sought. This K has no valence electron left to give once the defect's charge is 0, so at +2 the further holes are on the host's atoms. Only the nearest neighbours are listed, so longer bonds may be left out. In such a compound of Pd, HSE06's gap may be too wide as well as too narrow, and the levels' depths err with it. The edges' error also passes into the formation energies of charged states, and of those with a shallow or localised carrier.", "The remaining notes are on the crystal's structure and ground state.", "The gap in r²SCAN is typically 20 to 30% too narrow, by our tests."], "caution": "Some of these results are doubtful; see the notes after them.", "values": {"host_band_gap_eV": 3.8, "stable_charges": [2, 0], "transition_levels": [{"charges": "+2/0", "above_valence_band_eV": 1.1, "below_conduction_band_eV": 2.7}], "formation_energy_with_fermi_level_at_valence_band_top_eV": {"+2": -2.21, "0": -0.02, "-2": 8.29}, "formation_energy_with_fermi_level_in_mid_gap_eV": -0.02, "growth_for_these_energies": {"chemical_potentials_from_elements_at_0_K_eV": {"K": -0.1, "Rb": -0.03}, "in_equilibrium_with": ["solid RbH from the Materials Project", "solid KH from the Materials Project", "solid Rb₂PdH₂ (structure by analogy)"]}}, "structure": {"cell": {"a": 7.727, "c": 6.024}, "sites": [["Rb", "2a", 0, 0, 0], ["Rb", "4h", 0.1841, 0.6841, 0.5], ["Pd", "2d", 0, 0.5, 0], ["H", "2b", 0, 0, 0.5], ["H", "8k", 0.3922, 0.8922, 0.1911]], "relaxed_in": "r²SCAN", "starting_structure": "a measured one, of the deuterated compound, from the Crystallography Open Database"}, "ground_state": {"method": "r²SCAN", "program": "our DFT code", "energy_above_hull_meV_per_atom": 0, "magnetic_order": "none"}, "notes_on_the_results": {"notes": ["Charges from +2 to −2 were calculated, in a supercell of 54 atoms whose images lie 9.8 Å apart. There, at one mean-value k-point, away from Γ, VASP relaxed 19 defect structures with PBEsol, and then, with r²SCAN, the best at each charge that the defect held. A relaxation stops, often at its first step in the second functional, once it is predicted to gain under 4 meV more in the first or 8 meV in the second, and that gain is counted. One that runs out of steps may have up to 50 meV left. The size correction (after Kumagai and Oba) uses a static permittivity of 7.9 to 8.9 by axis. Of two sites it is on the one that is lowest at a charge of 0, by 0.14 eV in PBEsol. Its other charges were started only there, and on another site its levels may differ.", "Aligned by the mean electrostatic potential, HSE06's valence-band top lies 0.47 eV below r²SCAN's, and its conduction-band bottom 0.28 eV above r²SCAN's, whose gap is 3.05 eV with the supercell's settings. Unless it is said below, a deep level stays put while those edges move, so its depth changes by that edge's shift.", "The level (+2/0) takes more than one electron at once (negative U), and there the charge +1 lies 0.84 eV higher with its hole self-trapped (and its self-interaction taken out). No negative state was found to be stable in the gap (though the crossing (0/−2) lies only 0.35 eV inside the conduction band).", "At a charge of 0, it has 8 H at 2.75 to 2.94 Å, where Rb had 8 H at 2.83 to 2.98 Å. At a charge of +2, it has 7 H at 2.57 to 2.91 Å, where Rb had 8 H at 2.83 to 2.98 Å (of which 1 H is now 3.19 Å away), and lies 0.4 Å off the site, and one H atom has moved 3.3 Å off its site.", "At a charge of −2 it or the atoms near it can rearrange, but the best such structure that was found misses being stable by 0.70 eV where it comes nearest: it has 7 H at 2.62 to 2.94 Å, where Rb had 8 H at 2.83 to 2.98 Å (of which 1 H is now 3.33 Å away).", "By these energies the crystal can't form from H₂ at 1000 K and 1 bar (−0.71 eV for H), so the growth that needs the least of that gas is taken, whether or not it is the best.", "These further numbers aren't settled. The distortion that traps the hole costs 0.75 eV, so that its light would peak at 2.80 eV.", "With the Fermi level at the valence-band top, the formation energy is −0.28 eV at a charge of +1. By these runs that charge is never stable.", "With the Fermi level less than 1.11 eV above the valence-band top its energy is below zero, so it would form until it had pushed the Fermi level back. When neutral it costs about nothing, so it mixes freely with the host."], "on_the_method": {"known_error": "This sort of defect wasn't checked systematically, but donors' levels deeper than 0.1 eV were 0.4 eV from measured ones on average, and anion vacancies' 0.6 eV; formation energies were 0.5 eV off for Schottky and Frenkel pairs, nearly all in halides, and a like calculation of neutral oxygen vacancies was 0.8 eV off."}}, "run_times": {"this_property": ["Our DFT code, r²SCAN single point (18 atoms, 36 k-points): 14 s on 4 vCPUs (Intel Xeon).", "Our DFT code, HSE06 single point with band energies (18 atoms, 3×3×3 k-mesh, bands at 2 k-points): 23 s on 16 vCPUs (AMD EPYC).", "Our DFT code, r²SCAN single point with band energies (18 atoms, 54 k-points, bands at 4 k-points): 17 s on 4 vCPUs (Intel Xeon).", "Our DFT code, r²SCAN DFPT Γ-point phonons, permittivity and Born charges with their ground state (18 atoms, 36 k-points, further k-points of its own for the field's response): 17 s on 16 vCPUs (AMD EPYC).", "pydefect, finite-size charge corrections, 21 runs: 2 to 3 s each on 4 vCPUs (AMD EPYC), summing to 46 s.", "Its runs, timed or not, include those on the perfect crystal, and any on an element, but not those behind its hull of competing phases."]}}